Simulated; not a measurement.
{"formula": "LaNiB3O7", "space_group": "Cmme", "property": "lattice thermal conductivity", "of": {"temperature_K": 300}, "method": {"name": "the phonons' Boltzmann equation with three-phonon, four-phonon and isotope scattering but none by spins, and wave-like tunnelling between branches, on forces from r²SCAN+U", "program": "The DFT code, phono3py 4.13 and FourPhonon 1.3, with our own scripts for the force constants", "known_error": "In our test of r²SCAN near 300 K on 44 crystals that are bonded in three dimensions, it lay typically 13% above single crystals' measured values and 50% above polycrystals', and one in ten was off by a factor of 2. None of those was a metal or a magnet, or held hydrogen."}, "notes": ["The conductivity is a mean over directions, for the perfect lattice as it is at 0 K, whether or not that survives to this temperature.", "The force constants were fitted to the forces in 58 randomly displaced supercells, with Born charges found by perturbation theory with PBEsol+U, on the crystal as relaxed in that, with a U of 6.2 eV on Ni.", "The forces are those of the antiferromagnetic state that was calculated, at 0 K. Heat that the spins carry is left out, and so is their scattering of phonons. That scattering would lower the lattice's part, above all where the spins are disordered. In our test at 300 K, MnF₂, MnO and MnTe, and NiO and Fe₂O₃ with a U, came out at 0.7 to 1.4 times their measured conductivities, but Cr₂O₃ at 3.4 times.", "The strongest bonds set the cubic forces' share, which says little of a loosely held atom.", "The carriers' medians are weighted by the heat that each mode carries, and that of the free path needn't be the product of the other two. These medians follow whichever modes still carry the heat, so more scattering can raise them.", "Branches are counted from the lowest at each wavevector.", "The phonons' mesh has 270 wavevectors, and a listed mode's share of the heat is that of all its equivalent wavevectors together. The modes nearest Γ also stand for the longer waves that the mesh misses, so their shares, and those of the lowest frequencies, depend on the mesh.", "Tunnelling between branches is in the conductivity, and is left out of the shares of the heat and of the medians.", "The crystal is taken as perfectly ordered, and any mixing of its elements on one kind of site, as in a solid solution, would usually lower the conductivity, and greatly if their masses differ widely.", "The heat capacity and the diffusivity too are the vibrations' alone.", "Wavevectors q are in the reciprocal axes of the conventional cell. After ≡ comes the shortest equivalent one.", "The remaining notes are on the crystal's structure and ground state.", "In our tests on oxides of divalent Mn or Ni, the gap in r²SCAN with a U was mostly too narrow, by up to 1.8 eV.", "r²SCAN+U can choose the wrong magnetic order, or give one to a crystal that really has none."], "values": {"conductivity_W_per_m_K": 11, "conductivity_by_axis_W_per_m_K": {"a": 11, "b": 11, "c": 11}, "isotopically_pure_conductivity_W_per_m_K": 11, "conductivity_in_100_nm_grains_W_per_m_K": 7.0, "conductivity_by_axis_within_one_100_nm_grain_W_per_m_K": {"a": 7.8, "b": 7.3, "c": 6.0}, "frequency_below_which_heat_is_carried_in_100_nm_grains_cm-1": {"50%": 161, "90%": 552}, "percent_of_heat_by_the_lowest_three_branches_in_100_nm_grains": 36, "lattice_thermal_diffusivity_mm2_per_s": 4.2, "isochoric_heat_capacity_MJ_per_m3_K": 2.63, "heat_carriers": {"median_free_path_nm": 43, "median_speed_km_per_s": 3.8, "median_lifetime_ps": 12, "percent_of_heat_capacity_that_carries_half_the_heat": 0.77}, "frequency_below_which_heat_is_carried_cm-1": {"50%": 87, "90%": 468}, "percent_of_heat_by_frequency_cm-1": {"0 to 100": 57, "100 to 200": 16, "200 to 300": 10, "300 to 400": 5, "400 to 500": 5, "500 to 600": 3, "over 600": 5}, "percent_of_heat_by_branch": {"1": 13, "2": 25, "3": 18, "4": 5, "5": 3, "6": 2, "7 to 72": 33}, "modes_that_carry_the_most_heat": [{"branch": 3, "at": "q = (0, 0, 1/9)", "equivalent_wavevectors": 2, "frequency_cm-1": 66, "speed_km_per_s": 7.8, "lifetime_ps": 62, "percent_of_heat": 8.5}, {"branch": 2, "at": "q = (0, 1/3, 1/9)", "equivalent_wavevectors": 4, "frequency_cm-1": 62, "speed_km_per_s": 4.4, "lifetime_ps": 54, "percent_of_heat": 4.6}, {"branch": 3, "at": "q = (1/5, 0, 0)", "equivalent_wavevectors": 2, "frequency_cm-1": 69, "speed_km_per_s": 7.5, "lifetime_ps": 30, "percent_of_heat": 3.9}, {"branch": 2, "at": "q = (1/5, 0, 1/9)", "equivalent_wavevectors": 4, "frequency_cm-1": 57, "speed_km_per_s": 4.4, "lifetime_ps": 48, "percent_of_heat": 3.8}, {"branch": 2, "at": "q = (1/5, 1/3, 1/9)", "equivalent_wavevectors": 8, "frequency_cm-1": 69, "speed_km_per_s": 3.8, "lifetime_ps": 25, "percent_of_heat": 2.7}, {"branch": 3, "at": "q = (0, 1/3, 0)", "equivalent_wavevectors": 2, "frequency_cm-1": 84, "speed_km_per_s": 7.9, "lifetime_ps": 16, "percent_of_heat": 2.6}, {"branch": 4, "at": "q = (0, 1/3, 1/9)", "equivalent_wavevectors": 4, "frequency_cm-1": 99, "speed_km_per_s": 6.3, "lifetime_ps": 15, "percent_of_heat": 2.6}, {"branch": 2, "at": "q = (1/5, 0, 0)", "equivalent_wavevectors": 2, "frequency_cm-1": 40, "speed_km_per_s": 4.6, "lifetime_ps": 45, "percent_of_heat": 2.2}], "heat_capacity_weighted_anharmonic_linewidth_percent_of_frequency": 1.0, "cubic_forces_at_classical_thermal_displacements_percent_of_harmonic": 11, "four_phonon_percent_of_heat_carrying_phonons_scattering": 6, "tunnelling_percent_of_conductivity": 5}, "structure": {"cell": {"a": 8.032, "b": 11.842, "c": 4.605}, "sites": [["La", "4e", 0.25, 0.25, 0], ["Ni", "4c", 0, 0, 0], ["B", "4b", 0.25, 0, 0.5], ["B", "8m", 0, 0.135, 0.4598], ["O", "4g", 0, 0.25, 0.3258], ["O", "8m", 0, 0.1398, 0.7636], ["O", "16o", 0.1475, 0.0758, 0.3177]], "relaxed_in": "r²SCAN+U (U = 2.4 eV on Ni)", "starting_structure": "a calculated one from the Open Quantum Materials Database"}, "ground_state": {"method": "r²SCAN+U", "program": "dft", "energy_above_hull_meV_per_atom": 0, "magnetic_order": "antiferromagnetic"}, "notes_on_the_results": {"notes": ["The conductivity would be 8% higher without four-phonon scattering, and unchanged in the relaxation-time approximation.", "Our own correction for the longest sound waves, which phono3py's mesh samples poorly, gives 16% of the conductivity.", "The grains' walls are taken to scatter every phonon. The conductivity in grains includes 0.58 W/(m K) of tunnelling, which was calculated again with the walls' scattering added to the modes' widths. The values by axis within one grain include tunnelling.", "Tunnelling isn't calculated again for the mean values without four-phonon scattering and with one isotope of each element, but is held at 0.58 W/(m K).", "By the fitted force constants, the lowest optical mode at Γ is 84 cm⁻¹, with 91% of its kinetic energy on La; and the lowest mode of the waves that double the cell, at the zone-boundary point q = (1, 0, 0) ≡ (0, 1, 0), is 74 cm⁻¹, with 100% of its kinetic energy on La. A mode can be low because its atoms are heavy, so these shares needn't show which atom is held most loosely.", "A separate calculation of its harmonic spectrum, by frozen waves, found no imaginary mode at its own wavevectors."]}, "run_times": {"this_property": ["Drawing of randomly displaced supercells: 2 s on 4 vCPUs (AMD EPYC).", "r²SCAN+U single point, 62 runs (spin-polarised): from 13 s (96 atoms, 2 k-points) to 55 s (120 atoms, 9 k-points) on 16 vCPUs, summing to 24 min.", "PBEsol+U single point (24 atoms, 54 k-points, spin-polarised): 19 s on 4 vCPUs (AMD EPYC).", "PBEsol+U single point (24 atoms, 192 k-points, spin-polarised): 15 s on 16 vCPUs (AMD EPYC).", "PBEsol+U relaxation (24 atoms, 54 k-points, spin-polarised, 7 steps): 14 s on 16 vCPUs (AMD EPYC).", "PBEsol+U single point with band energies, 3 runs (24 atoms, 192 k-points, spin-polarised): from 18 s (bands at 32 k-points) to 27 s (bands at 98 k-points) on 16 vCPUs (AMD EPYC), summing to 64 s.", "PBEsol+U DFPT permittivity and Born charges with their ground state (24 atoms, 54 k-points, further k-points of its own for the field's response, spin-polarised): 40 s on 16 vCPUs (AMD EPYC).", "phono3py and FourPhonon, phonon Boltzmann transport with three-phonon scattering and randomly sampled four-phonon processes, after a fit of force constants to given forces (24 atoms, 270 three-phonon q-points): 5.4 min on 16 vCPUs (AMD EPYC).", "Together these used 8.4 vCPU-hours."]}}